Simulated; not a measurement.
{"material": "amorphous Sm₀.₇Nb₀.₃O₁.₈ on 4H-SiC", "family": "amorphous insulators on GaN and silicon carbide", "design": {"channel": "4H-SiC", "host": "Sm", "guest": "Nb", "share": 0.3, "nitrogen": 0}, "what": "one cell of amorphous Sm₀.₇Nb₀.₃O₁.₈", "formula": "Nb10Sm24O61", "method": "Quenched from the melt with the learned potential PET-MAD, which also gave the vibrations, and relaxed with its cell in r²SCAN (our DFT code). The gap with vibrations is from one snapshot, so its difference from the gap at rest is noisy. A gap is at Γ. It passes over one filled level for every 20 anions, and up to as many empty ones that are spread over fewer than ten atoms. The optical permittivity is from r²SCAN in VASP.", "check_against_measurements": {"summary": "Barriers for holes were compared with 18 photoemission values from three groups, mostly of simple oxides on GaN. A change of insulator within one group's values was 0.63 eV off, against 1.03 eV for predicting no change, but among the metal oxides alone it was hardly better than predicting no change. Barriers for electrons failed the same check (1.6 eV off, no better than no change), and oxynitrides, the interface's own dipole and the other properties are unchecked.", "properties": {"barrier for holes": {"bar": "missed, with an error in a change of 0.63 eV, where 0.5 was allowed and predicting no change gives 1.03", "least_change_taken_as_resolved": "0.65 eV"}}, "failed": {"barrier for electrons": "an error in a change of 1.63 eV, against a bar of 0.50 and 1.60 for predicting no change"}}, "known_limit": "Against 12 measured cases on GaN and SiC, ten of this method's conduction edges were within about 0.8 eV, as often high as low. MgO's was about 3 eV too low, and that of an oxide of Al and Ti 1.5 eV too high. So a change in the barrier for electrons between insulators was no better than predicting none. Where our DFT code holds a lanthanide's 4f shell in the core, it uses pslibrary's PAW files with an added f projector. That projector was set by agreement with VASP, so a repeat in VASP isn't wholly independent.", "caveats": ["The learned potential treated Sm as Y. DFT has Sm with its 4f shell in the core, so the edges leave out any 4f levels.", "By our own rule, a cell is partly crystallised if its cations' strongest Bragg peak is over half a perfect crystal's. Glassy ones have 0.15 to 0.4 of it, and some lie between.", "The hybrid's gaps of these glasses can miss those of real films by about 2 eV either way. Silica's is 9.9 eV against a measured 8.9 (Afanas'ev and Stesmans, 2000), and MgO's barriers on GaN are 2.3 eV for holes and 0.1 for electrons, against a measured 1.2 and 2.8 (Supardan and colleagues, 2019)."], "quench_ps": 14.4, "partly_crystallised": false, "density_g_cm3": 6.486, "optical_permittivity_zz": 4.16, "gap_ev": {"r2scan": 3.814, "hse06": 4.775, "dielectric_dependent_pbe0": 5.454, "dielectric_dependent_pbe0_with_vibrations": 5.213}, "cations": {"Nb": {"anions_around": 5.4, "median_bond_angstrom": 1.94}, "Sm": {"anions_around": 7.042, "median_bond_angstrom": 2.387}}, "largest_force_left_ev_angstrom": 0.022, "structure_from_learned_potential": {"lattice_angstrom": [[11.08, 0.0, 0.0], [0.0, 11.08, 0.0], [0.0, 0.0, 11.08]], "sites_fractional": [["O", 0.8756, 0.5662, 0.3497], ["O", 0.9834, 0.8211, 0.3226], ["O", 0.6055, 0.4639, 0.6344], ["Nb", 0.4068, 0.0003, 0.797], ["Nb", 0.5649, 0.9165, 0.26], ["O", 0.6433, 0.6014, 0.0292], ["Sm", 0.679, 0.5889, 0.4965], ["O", 0.4726, 0.0955, 0.9172], ["Nb", 0.0415, 0.9628, 0.3842], ["Sm", 0.4027, 0.629, 0.3054], ["Sm", 0.4805, 0.4502, 0.0112], ["Nb", 0.0886, 0.2878, 0.5616], ["O", 0.8451, 0.5083, 0.6017], ["O", 0.3709, 0.369, 0.7247], ["Sm", 0.0472, 0.1377, 0.1207], ["O", 0.2343, 0.9633, 0.7604], ["Sm", 0.2725, 0.8761, 0.1486], ["O", 0.4714, 0.6435, 0.494], ["O", 0.6934, 0.7938, 0.2471], ["O", 0.2558, 0.539, 0.4125], ["O", 0.5332, 0.8908, 0.7652], ["Sm", 0.0855, 0.6358, 0.3718], ["Sm", 0.8942, 0.1343, 0.7108], ["O", 0.4249, 0.011, 0.2088], ["O", 0.8556, 0.6857, 0.7644], ["Nb", 0.9205, 0.3962, 0.3016], ["O", 0.7216, 0.4655, 0.8615], ["O", 0.2316, 0.7378, 0.274], ["O", 0.1803, 0.0079, 0.3013], ["O", 0.7115, 0.7835, 0.8963], ["O", 0.1846, 0.5506, 0.8834], ["Nb", 0.177, 0.8433, 0.6298], ["Sm", 0.202, 0.3396, 0.8341], ["Sm", 0.7467, 0.6058, 0.2021], ["Sm", 0.0199, 0.5864, 0.7175], ["O", 0.7823, 0.0166, 0.5965], ["Sm", 0.0578, 0.5965, 0.0521], ["O", 0.2125, 0.0518, 0.0375], ["O", 0.3556, 0.232, 0.2643], ["Sm", 0.2225, 0.375, 0.3084], ["Sm", 0.5069, 0.2745, 0.6157], ["Sm", 0.8357, 0.918, 0.1759], ["Sm", 0.4855, 0.8111, 0.5815], ["O", 0.7275, 0.1846, 0.8785], ["O", 0.9938, 0.9527, 0.0795], ["O", 0.8759, 0.696, 0.0611], ["O", 0.8284, 0.1562, 0.0904], ["O", 0.944, 0.5286, 0.9081], ["O", 0.04, 0.2788, 0.2539], ["O", 0.6077, 0.532, 0.3167], ["O", 0.0928, 0.5098, 0.2167], ["O", 0.4645, 0.7836, 0.1715], ["O", 0.778, 0.3187, 0.35], ["Sm", 0.8749, 0.3381, 0.9631], ["Nb", 0.7591, 0.4039, 0.6981], ["O", 0.059, 0.9508, 0.5554], ["O", 0.9459, 0.2046, 0.5253], ["Sm", 0.0834, 0.9281, 0.9072], ["O", 0.0538, 0.2699, 0.9753], ["O", 0.4058, 0.4658, 0.1916], ["O", 0.3233, 0.7166, 0.703], ["O", 0.5739, 0.2582, 0.093], ["O", 0.429, 0.3815, 0.468], ["O", 0.0427, 0.4192, 0.4369], ["O", 0.507, 0.917, 0.4141], ["O", 0.549, 0.177, 0.4355], ["O", 0.1061, 0.2036, 0.7093], ["O", 0.9208, 0.0544, 0.3179], ["O", 0.8599, 0.4403, 0.1402], ["O", 0.7147, 0.2518, 0.6302], ["O", 0.3335, 0.329, 0.9814], ["O", 0.1027, 0.7015, 0.5635], ["O", 0.2125, 0.2247, 0.4674], ["O", 0.6752, 0.7618, 0.5782], ["Nb", 0.791, 0.6322, 0.9173], ["Sm", 0.3695, 0.1656, 0.0781], ["O", 0.1411, 0.4368, 0.6551], ["O", 0.3611, 0.8544, 0.9311], ["O", 0.6481, 0.9633, 0.0552], ["Sm", 0.7527, 0.1362, 0.4449], ["O", 0.2993, 0.8896, 0.5277], ["Sm", 0.3656, 0.0886, 0.4054], ["Sm", 0.7666, 0.8632, 0.7196], ["Sm", 0.5355, 0.3388, 0.309], ["Nb", 0.2756, 0.6991, 0.8729], ["O", 0.6878, 0.0333, 0.2733], ["O", 0.4173, 0.6214, 0.9278], ["O", 0.9034, 0.3305, 0.7653], ["O", 0.9229, 0.9691, 0.8092], ["Nb", 0.6755, 0.1321, 0.0254], ["O", 0.4235, 0.0886, 0.6553], ["O", 0.1704, 0.7572, 0.0108], ["Sm", 0.3432, 0.5139, 0.5888], ["Sm", 0.5407, 0.7815, 0.9835], ["O", 0.1117, 0.7641, 0.7855]]}, "structure_after_r2scan": {"lattice_angstrom": [[10.86, -0.193, -0.068], [-0.193, 11.441, 0.216], [-0.068, 0.216, 11.369]], "sites_fractional": [["O", 0.8597, 0.5472, 0.3736], ["O", 0.9565, 0.7696, 0.3116], ["O", 0.5945, 0.474, 0.6985], ["Nb", 0.4175, 0.9907, 0.7662], ["Nb", 0.5739, 0.9437, 0.2403], ["O", 0.6458, 0.6265, 0.0462], ["Sm", 0.6555, 0.5638, 0.5133], ["O", 0.4387, 0.1273, 0.8393], ["Nb", 0.011, 0.9103, 0.3739], ["Sm", 0.4009, 0.6293, 0.2994], ["Sm", 0.505, 0.4634, 0.0159], ["Nb", 0.0797, 0.279, 0.5585], ["O", 0.8307, 0.4966, 0.6198], ["O", 0.3437, 0.3411, 0.69], ["Sm", 0.0601, 0.1183, 0.134], ["O", 0.2377, 0.9597, 0.7117], ["Sm", 0.2629, 0.8823, 0.159], ["O", 0.4604, 0.6542, 0.4914], ["O", 0.6955, 0.8484, 0.1726], ["O", 0.2589, 0.5108, 0.404], ["O", 0.5607, 0.8949, 0.7592], ["Sm", 0.072, 0.602, 0.3974], ["Sm", 0.8824, 0.1546, 0.7474], ["O", 0.4124, 0.0125, 0.227], ["O", 0.8359, 0.6589, 0.7809], ["Nb", 0.8909, 0.397, 0.2994], ["O", 0.7267, 0.4688, 0.9105], ["O", 0.2018, 0.7178, 0.2617], ["O", 0.1469, 0.9909, 0.2985], ["O", 0.7312, 0.796, 0.909], ["O", 0.2122, 0.5419, 0.8255], ["Nb", 0.1903, 0.8237, 0.6138], ["Sm", 0.2021, 0.3293, 0.8295], ["Sm", 0.7547, 0.6525, 0.23], ["Sm", 0.0145, 0.5668, 0.7348], ["O", 0.7706, 0.0313, 0.6288], ["Sm", 0.064, 0.6652, 0.1066], ["O", 0.2297, 0.0487, 0.031], ["O", 0.3412, 0.2289, 0.2471], ["Sm", 0.2024, 0.3679, 0.2833], ["Sm", 0.505, 0.2583, 0.6291], ["Sm", 0.8482, 0.9083, 0.0336], ["Sm", 0.5037, 0.826, 0.565], ["O", 0.7669, 0.2198, 0.9359], ["O", 0.0457, 0.8997, 0.0798], ["O", 0.872, 0.7125, 0.0713], ["O", 0.8554, 0.0918, 0.1046], ["O", 0.9647, 0.5588, 0.9493], ["O", 0.9886, 0.2837, 0.2155], ["O", 0.6008, 0.5564, 0.3153], ["O", 0.0616, 0.5058, 0.2167], ["O", 0.4589, 0.8016, 0.1738], ["O", 0.7538, 0.3101, 0.3574], ["Sm", 0.9158, 0.3658, 0.0051], ["Nb", 0.7499, 0.4168, 0.7423], ["O", 0.0378, 0.8841, 0.5389], ["O", 0.9205, 0.2141, 0.5446], ["Sm", 0.1281, 0.9378, 0.8874], ["O", 0.076, 0.2498, 0.9838], ["O", 0.4002, 0.4682, 0.1889], ["O", 0.3408, 0.7377, 0.6949], ["O", 0.5884, 0.2793, 0.104], ["O", 0.4925, 0.4108, 0.4923], ["O", 0.0319, 0.3917, 0.4172], ["O", 0.5784, 0.9221, 0.3992], ["O", 0.5334, 0.1834, 0.44], ["O", 0.0936, 0.1944, 0.7092], ["O", 0.8886, 0.0094, 0.3572], ["O", 0.8174, 0.4617, 0.1588], ["O", 0.7088, 0.2654, 0.6926], ["O", 0.3583, 0.334, 0.9644], ["O", 0.136, 0.6646, 0.5774], ["O", 0.2015, 0.2217, 0.4588], ["O", 0.6885, 0.7491, 0.5759], ["Nb", 0.7952, 0.6297, 0.9402], ["Sm", 0.3933, 0.1669, 0.0594], ["O", 0.1196, 0.4229, 0.6336], ["O", 0.3607, 0.8746, 0.893], ["O", 0.5901, 0.0257, 0.0316], ["Sm", 0.7426, 0.12, 0.4505], ["O", 0.2933, 0.8738, 0.4919], ["Sm", 0.348, 0.0867, 0.406], ["Sm", 0.7752, 0.8552, 0.7177], ["Sm", 0.538, 0.3453, 0.3126], ["Nb", 0.2835, 0.6911, 0.8549], ["O", 0.6635, 0.0907, 0.2438], ["O", 0.4322, 0.6354, 0.9183], ["O", 0.9238, 0.3747, 0.8007], ["O", 0.925, 0.9749, 0.848], ["Nb", 0.6942, 0.1524, 0.071], ["O", 0.4378, 0.0437, 0.6068], ["O", 0.2164, 0.7415, 0.9991], ["Sm", 0.3349, 0.5132, 0.5895], ["Sm", 0.5416, 0.7985, 0.9848], ["O", 0.1185, 0.7644, 0.7816]]}, "run_times": ["r²SCAN and HSE06 on the channel's crystal in our DFT code (8 atoms): 8 s on 16 vCPUs (Intel Xeon).", "melt, quench and vibrations of the glass with PET-MAD, 6 runs (95 atoms): 2,011 to 2,158 s each on 4 vCPUs (AMD EPYC).", "r²SCAN relaxation of the glass in our DFT code, 6 runs (95 atoms): 299 to 763 s each on 16 vCPUs (Intel Xeon).", "levels of the glass in our DFT code, once with HSE06 and twice with dielectric-dependent PBE0, 6 runs (95 atoms): 316 to 429 s each on 16 vCPUs (Intel Xeon).", "melt and quench of the insulator on the channel with PET-MAD, 10 runs (264 atoms): 1,079 to 1,753 s each on 16 vCPUs (AMD EPYC, Intel Xeon).", "r²SCAN relaxation of the stack in our DFT code, 10 runs (360 atoms): 222 to 527 s each on 16 vCPUs (Intel Xeon)."]}